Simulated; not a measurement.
{"formula": "Au2RuF8", "space_group": "P-1", "property": "Bader charges", "method": {"name": "r²SCAN+rVV10, with Bader's analysis of the density", "program": "our DFT code", "known_error": "In our tests on over 100 crystals, our DFT code's and VASP's mean charges of an element differed by 0.01 e in the median, and by about 0.3 e at most, in perchlorates, where our DFT code's match a calculation with all the electrons."}, "notes": ["A Bader charge is not an oxidation state: in a salt it's usually smaller, and in an alloy it also counts how the atoms share the space.", "Our own script averages the atoms' charges, and gives any maximum of the density on a bond between two like atoms of a non-metal or metalloid to those atoms.", "Electrons between the atoms, as in an electride, count as an atom's unless the density has a maximum there.", "The values leave out spin–orbit coupling.", "The remaining notes are on the crystal's structure and ground state.", "Without a U, r²SCAN+rVV10 can turn an insulating oxide or halide with moments into a metal.", "The magnetic orders were compared without spin–orbit coupling, which is strong on Ru, and can change which is lowest.", "r²SCAN+rVV10 can give a metal moments that are too large, or that the real one lacks, and can choose the wrong order."], "caution": "The crystal's structure or ground state is in some doubt; see the notes after the results.", "values": {"mean_charges_e": {"Au": 1.0, "Ru": 2.43, "F": -0.55}, "mean_basin_volumes_Å3": {"Au": 20.6, "Ru": 9.6, "F": 13.3}}, "structure": {"cell": {"a": 5.43, "b": 6.144, "c": 5.459, "alpha": 98.36, "beta": 67.56, "gamma": 110.95}, "sites": [["Au", "2i", 0.2384, 0.5901, 0.5324], ["Ru", "1a", 0, 0, 0], ["F", "2i", 0.171, 0.9025, 0.6408], ["F", "2i", 0.2913, 0.2862, 0.941], ["F", "2i", 0.2026, 0.8658, 0.1029], ["F", "2i", 0.3446, 0.3051, 0.4172]], "relaxed_in": "r²SCAN+rVV10", "starting_structure": "a calculated one from the Alexandria database"}, "ground_state": {"method": "r²SCAN+rVV10", "program": "our DFT code", "energy_above_hull_meV_per_atom": 47, "magnetic_order": "antiferromagnetic"}, "notes_on_the_results": {"notes": ["The remaining notes are on the crystal's structure and ground state.", "The crystal's relaxation moved far from the starting structure.", "Spin–orbit coupling takes the ground state's density of states at the Fermi level from 0.12 to 0.16 per eV per atom."]}, "run_times": {"this_property": ["Our DFT code, r²SCAN+rVV10 single point with Bader charges (22 atoms, 320 k-points, spin-polarised): 74 s on 16 vCPUs (AMD EPYC)."]}}